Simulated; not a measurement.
{"formula": "LiPbAcS3", "space_group": "P2_1/m", "property": "effective masses", "method": {"name": "r²SCAN+rVV10 without spin–orbit coupling or phonons, as the bare bands' conductivity masses, averaged over each edge's carriers at 300 K", "program": "The DFT code and BoltzTraP2 26.3.1", "known_error": "Without spin–orbit coupling, masses in compounds of Tl, Pb, Bi, Po or At can be far off, and in our tests on two lead chalcogenides were about four times the measured ones or more."}, "notes": ["A carrier's mass is the harmonic mean over directions.", "The distance to the next band is the least at one k-point, among the states within 0.1 eV of the edge.", "Spin–orbit coupling on its heavy atoms can change the masses markedly.", "Coordinates of k are in the reciprocal axes of the conventional cell.", "The remaining notes are on the crystal's structure and ground state.", "The gap in r²SCAN+rVV10 is typically 20 to 30% too narrow, by our tests.", "With spin–orbit coupling a gap in r²SCAN+rVV10 is usually too narrow, so it needn't be nearer the real one than the gap without."], "caution": "Some of these results are doubtful; see the notes after them.", "values": {"electron_mass_mₑ": 0.9, "electron_masses_by_direction_mₑ": {"along b": 0.49, "at 18° from a": 0.97, "at 18° from the normal to the ab plane": 3.8}, "electron_density_of_states_mass_mₑ": 1.4, "effective_density_of_conduction_states_at_300_K_per_cm3": 4.3e+19, "conduction_bottom_at": "Γ", "distance_to_the_next_conduction_band_eV": 0.34, "hole_mass_mₑ": 0.82, "hole_masses_by_direction_mₑ": {"at 2° from a": 0.62, "along b": 0.65, "at 2° from the normal to the ab plane": 1.9}, "hole_density_of_states_mass_mₑ": 1.3, "effective_density_of_valence_states_at_300_K_per_cm3": 3.8e+19, "valence_top_at": "near k = (0.44, 0, 0.2)", "distance_to_the_next_valence_band_eV": 0.18}, "structure": {"cell": {"a": 8.675, "b": 4.08, "c": 8.807, "beta": 100.61}, "sites": [["Li", "2e", 0.0948, 0.25, 0.0926], ["Pb", "2e", 0.6541, 0.25, 0.6679], ["Ac", "2e", 0.1683, 0.25, 0.723], ["S", "2e", 0.1011, 0.25, 0.3689], ["S", "2e", 0.5948, 0.25, 0.3403], ["S", "2e", 0.8134, 0.25, 0.0148]], "relaxed_in": "r²SCAN+rVV10", "starting_structure": "a calculated one from the Alexandria database"}, "ground_state": {"method": "r²SCAN+rVV10", "program": "dft", "energy_above_hull_meV_per_atom": 56, "magnetic_order": "none"}, "notes_on_the_results": {"notes": ["With spin–orbit coupling the conduction bottom is at the zone-boundary point k = (0.5, 0, −0.5), so the electrons' masses may differ from these."]}, "run_times": {"this_property": ["r²SCAN+rVV10 single point with band energies, 5 runs (12 atoms, 36 k-points): from 13 s (bands at 54 k-points) to 34 s (bands at 320 k-points) on 16 vCPUs (Intel Xeon), summing to 2.1 min.", "r²SCAN+rVV10 single point with band energies, 2 runs (12 atoms, 36 k-points): 34 s (bands at 28 k-points) and 43 s (bands at 1 k-point) on 4 vCPUs (Intel Xeon).", "BoltzTraP2, band interpolation and Boltzmann transport (12 atoms, 4 bands, 581 irreducible k-points): 18 s on 4 vCPUs (Intel Xeon).", "Together these used 41 vCPU-minutes."]}}